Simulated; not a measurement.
{"material": "amorphous Pr₀.₆Ge₀.₄O₁.₇ on GaN", "family": "amorphous insulators on GaN and silicon carbide", "design": {"channel": "GaN", "host": "Pr", "guest": "Ge", "share": 0.4, "nitrogen": 0}, "what": "one periodic stack of amorphous Pr₀.₆Ge₀.₄O₁.₇ and GaN(0001), with two interfaces", "formula": "Ga120Pr24Ge16H18N120O77", "method": "Quenched from the melt with the learned potential PET-MAD, and partly relaxed in r²SCAN (our DFT code) with the channel's inner planes held. The barriers use this stack's line-up, HSE06 edges for the channel, and dielectric-dependent PBE0 edges for the vibrating glass. The channel is two mirrored halves, whose backs are capped with hydrogen and face each other across a gap.", "check_against_measurements": {"summary": "Barriers for holes were compared with 18 photoemission values from three groups, mostly of simple oxides on GaN. A change of insulator within one group's values was 0.63 eV off, against 1.03 eV for predicting no change, but among the metal oxides alone it was hardly better than predicting no change. Barriers for electrons failed the same check (1.6 eV off, no better than no change), and oxynitrides, the interface's own dipole and the other properties are unchecked.", "properties": {"barrier for holes": {"bar": "missed, with an error in a change of 0.63 eV, where 0.5 was allowed and predicting no change gives 1.03", "least_change_taken_as_resolved": "0.65 eV"}}, "failed": {"barrier for electrons": "an error in a change of 1.63 eV, against a bar of 0.50 and 1.60 for predicting no change"}}, "known_limit": "Against 12 measured cases on GaN and SiC, ten of this method's conduction edges were within about 0.8 eV, as often high as low. MgO's was about 3 eV too low, and that of an oxide of Al and Ti 1.5 eV too high. So a change in the barrier for electrons between insulators was no better than predicting none. Where our DFT code holds a lanthanide's 4f shell in the core, it uses pslibrary's PAW files with an added f projector. That projector was set by agreement with VASP, so a repeat in VASP isn't wholly independent.", "caveats": ["The learned potential treated Pr as La. DFT has Pr with its 4f shell in the core, so the edges leave out any 4f levels.", "By our own rule, a cell is partly crystallised if its cations' strongest Bragg peak is over half a perfect crystal's. Glassy ones have 0.15 to 0.4 of it, and some lie between.", "The hybrid's gaps of these glasses can miss those of real films by about 2 eV either way. Silica's is 9.9 eV against a measured 8.9 (Afanas'ev and Stesmans, 2000), and MgO's barriers on GaN are 2.3 eV for holes and 0.1 for electrons, against a measured 1.2 and 2.8 (Supardan and colleagues, 2019)."], "quench_ps": 13.8, "partly_crystallised": false, "strongest_bragg_peak_of_the_cations": 0.243, "barriers_ev": {"electrons": 1.739, "holes": 0.605}, "r2scan_gap_at_one_k_point_ev": 1.904, "largest_force_left_ev_angstrom": 0.171, "structure_from_learned_potential": {"lattice_angstrom": [[9.567, 5.524, 0.0], [-9.567, 5.524, 0.0], [0.0, 0.0, 47.829]], "sites_fractional": [["Ga", 0.0023, 0.4997, 0.5868], ["Ga", 0.1724, 0.8327, 0.5868], ["Ga", 0.004, 0.0026, 0.5855], ["Ga", 0.1675, 0.3319, 0.5867], ["Ga", 0.3375, 0.6643, 0.5859], ["Ga", 0.3335, 0.1588, 0.5869], ["Ga", 0.5021, 0.4952, 0.5858], ["Ga", 0.6723, 0.8346, 0.5844], ["Ga", 0.5012, 0.9979, 0.5873], ["Ga", 0.6684, 0.3302, 0.5867], ["Ga", 0.8333, 0.6626, 0.5881], ["Ga", 0.8405, 0.1713, 0.5832], ["N", 0.1704, 0.665, 0.5729], ["N", 0.337, 0.9956, 0.5724], ["N", 0.1715, 0.1679, 0.5731], ["N", 0.3359, 0.4967, 0.5737], ["N", 0.5023, 0.8314, 0.5733], ["N", 0.4994, 0.3275, 0.5733], ["N", 0.6686, 0.6646, 0.5734], ["N", 0.8387, 0.0016, 0.5715], ["N", 0.6674, 0.1647, 0.573], ["N", 0.8354, 0.4992, 0.5736], ["N", 0.0011, 0.8308, 0.575], ["N", 0.0065, 0.3375, 0.5724], ["Ga", 0.167, 0.6665, 0.5324], ["Ga", 0.334, 0.9993, 0.5321], ["Ga", 0.1678, 0.1672, 0.5323], ["Ga", 0.3336, 0.4995, 0.5324], ["Ga", 0.4999, 0.8334, 0.5323], ["Ga", 0.4997, 0.3319, 0.5325], ["Ga", 0.6672, 0.6662, 0.5323], ["Ga", 0.8342, 0.0002, 0.5314], ["Ga", 0.6658, 0.1663, 0.5322], ["Ga", 0.8337, 0.5, 0.5327], ["Ga", 0.0, 0.8324, 0.533], ["Ga", 0.0014, 0.3347, 0.5318], ["N", 0.0, 0.5, 0.5189], ["N", 0.1667, 0.8333, 0.5189], ["N", 0.0, 0.0, 0.5189], ["N", 0.1667, 0.3333, 0.5189], ["N", 0.3333, 0.6667, 0.5189], ["N", 0.3333, 0.1667, 0.5189], ["N", 0.5, 0.5, 0.5189], ["N", 0.6667, 0.8333, 0.5189], ["N", 0.5, 0.0, 0.5189], ["N", 0.6667, 0.3333, 0.5189], ["N", 0.8333, 0.6667, 0.5189], ["N", 0.8333, 0.1667, 0.5189], ["Ga", 0.0, 0.5, 0.478], ["Ga", 0.1667, 0.8333, 0.478], ["Ga", 0.0, 0.0, 0.478], ["Ga", 0.1667, 0.3333, 0.478], ["Ga", 0.3333, 0.6667, 0.478], ["Ga", 0.3333, 0.1667, 0.478], ["Ga", 0.5, 0.5, 0.478], ["Ga", 0.6667, 0.8333, 0.478], ["Ga", 0.5, 0.0, 0.478], ["Ga", 0.6667, 0.3333, 0.478], ["Ga", 0.8333, 0.6667, 0.478], ["Ga", 0.8333, 0.1667, 0.478], ["N", 0.1667, 0.6667, 0.4646], ["N", 0.3333, 1.0, 0.4646], ["N", 0.1667, 0.1667, 0.4646], ["N", 0.3333, 0.5, 0.4646], ["N", 0.5, 0.8333, 0.4646], ["N", 0.5, 0.3333, 0.4646], ["N", 0.6667, 0.6667, 0.4646], ["N", 0.8333, 1.0, 0.4646], ["N", 0.6667, 0.1667, 0.4646], ["N", 0.8333, 0.5, 0.4646], ["N", 0.0, 0.8333, 0.4646], ["N", 1.0, 0.3333, 0.4646], ["Ga", 0.1667, 0.6667, 0.4237], ["Ga", 0.3333, 1.0, 0.4237], ["Ga", 0.1667, 0.1667, 0.4237], ["Ga", 0.3333, 0.5, 0.4237], ["Ga", 0.5, 0.8333, 0.4237], ["Ga", 0.5, 0.3333, 0.4237], ["Ga", 0.6667, 0.6667, 0.4237], ["Ga", 0.8333, 1.0, 0.4237], ["Ga", 0.6667, 0.1667, 0.4237], ["Ga", 0.8333, 0.5, 0.4237], ["Ga", 0.0, 0.8333, 0.4237], ["Ga", 1.0, 0.3333, 0.4237], ["N", 0.0, 0.5, 0.4103], ["N", 0.1667, 0.8333, 0.4103], ["N", 0.0, 0.0, 0.4103], ["N", 0.1667, 0.3333, 0.4103], ["N", 0.3333, 0.6667, 0.4103], ["N", 0.3333, 0.1667, 0.4103], ["N", 0.5, 0.5, 0.4103], ["N", 0.6667, 0.8333, 0.4103], ["N", 0.5, 0.0, 0.4103], ["N", 0.6667, 0.3333, 0.4103], ["N", 0.8333, 0.6667, 0.4103], ["N", 0.8333, 0.1667, 0.4103], ["Ga", 0.0, 0.5, 0.3694], ["Ga", 0.1667, 0.8333, 0.3694], ["Ga", 0.0, 0.0, 0.3694], ["Ga", 0.1667, 0.3333, 0.3694], ["Ga", 0.3333, 0.6667, 0.3694], ["Ga", 0.3333, 0.1667, 0.3694], ["Ga", 0.5, 0.5, 0.3694], ["Ga", 0.6667, 0.8333, 0.3694], ["Ga", 0.5, 0.0, 0.3694], ["Ga", 0.6667, 0.3333, 0.3694], ["Ga", 0.8333, 0.6667, 0.3694], ["Ga", 0.8333, 0.1667, 0.3694], ["N", 0.1667, 0.6667, 0.356], ["N", 0.3333, 1.0, 0.356], ["N", 0.1667, 0.1667, 0.356], ["N", 0.3333, 0.5, 0.356], ["N", 0.5, 0.8333, 0.356], ["N", 0.5, 0.3333, 0.356], ["N", 0.6667, 0.6667, 0.356], ["N", 0.8333, 1.0, 0.356], ["N", 0.6667, 0.1667, 0.356], ["N", 0.8333, 0.5, 0.356], ["N", 0.0, 0.8333, 0.356], ["N", 1.0, 0.3333, 0.356], ["H", 0.3333, 1.0, 0.3347], ["H", 0.1667, 0.1667, 0.3347], ["H", 0.3333, 0.5, 0.3347], ["H", 0.5, 0.8333, 0.3347], ["H", 0.6667, 0.6667, 0.3347], ["H", 0.6667, 0.1667, 0.3347], ["H", 0.8333, 0.5, 0.3347], ["H", 0.0, 0.8333, 0.3347], ["H", 1.0, 0.3333, 0.3347], ["Ga", 0.9951, 0.4922, 0.0001], ["Ga", 0.1614, 0.8289, 0.9975], ["Ga", 0.9992, 0.9959, 0.9986], ["Ga", 0.1603, 0.3253, 0.0089], ["Ga", 0.3263, 0.6611, 0.0094], ["Ga", 0.3339, 0.1664, 0.0007], ["Ga", 0.4909, 0.5014, 0.9986], ["Ga", 0.6651, 0.8297, 0.0081], ["Ga", 0.4977, 0.9943, 0.9957], ["Ga", 0.6629, 0.3321, 0.9978], ["Ga", 0.8296, 0.6655, 0.998], ["Ga", 0.8262, 0.1615, 0.9976], ["N", 0.1606, 0.6631, 0.0138], ["N", 0.3323, 0.9946, 0.0117], ["N", 0.163, 0.1605, 0.0147], ["N", 0.3256, 0.4944, 0.016], ["N", 0.496, 0.8286, 0.0138], ["N", 0.499, 0.3382, 0.013], ["N", 0.6612, 0.6612, 0.0137], ["N", 0.8315, 0.9981, 0.0131], ["N", 0.6606, 0.1619, 0.0119], ["N", 0.8306, 0.4979, 0.0125], ["N", 0.9972, 0.8301, 0.013], ["N", 0.9927, 0.3249, 0.0141], ["Ga", 0.1628, 0.6669, 0.0552], ["Ga", 0.3334, 0.9986, 0.0531], ["Ga", 0.1665, 0.1633, 0.0556], ["Ga", 0.3345, 0.4988, 0.0569], ["Ga", 0.5004, 0.836, 0.056], ["Ga", 0.5008, 0.3339, 0.0537], ["Ga", 0.6669, 0.6638, 0.055], ["Ga", 0.8361, 0.0027, 0.0547], ["Ga", 0.6655, 0.1665, 0.053], ["Ga", 0.8318, 0.4994, 0.0535], ["Ga", 0.9996, 0.8326, 0.0536], ["Ga", 0.9968, 0.3324, 0.0553], ["N", 0.0, 0.5, 0.0677], ["N", 0.1667, 0.8333, 0.0677], ["N", 0.0, 0.0, 0.0677], ["N", 0.1667, 0.3333, 0.0677], ["N", 0.3333, 0.6667, 0.0677], ["N", 0.3333, 0.1667, 0.0677], ["N", 0.5, 0.5, 0.0677], ["N", 0.6667, 0.8333, 0.0677], ["N", 0.5, 0.0, 0.0677], ["N", 0.6667, 0.3333, 0.0677], ["N", 0.8333, 0.6667, 0.0677], ["N", 0.8333, 0.1667, 0.0677], ["Ga", 0.0, 0.5, 0.1086], ["Ga", 0.1667, 0.8333, 0.1086], ["Ga", 0.0, 0.0, 0.1086], ["Ga", 0.1667, 0.3333, 0.1086], ["Ga", 0.3333, 0.6667, 0.1086], ["Ga", 0.3333, 0.1667, 0.1086], ["Ga", 0.5, 0.5, 0.1086], ["Ga", 0.6667, 0.8333, 0.1086], ["Ga", 0.5, 0.0, 0.1086], ["Ga", 0.6667, 0.3333, 0.1086], ["Ga", 0.8333, 0.6667, 0.1086], ["Ga", 0.8333, 0.1667, 0.1086], ["N", 0.1667, 0.6667, 0.122], ["N", 0.3333, 1.0, 0.122], ["N", 0.1667, 0.1667, 0.122], ["N", 0.3333, 0.5, 0.122], ["N", 0.5, 0.8333, 0.122], ["N", 0.5, 0.3333, 0.122], ["N", 0.6667, 0.6667, 0.122], ["N", 0.8333, 1.0, 0.122], ["N", 0.6667, 0.1667, 0.122], ["N", 0.8333, 0.5, 0.122], ["N", 0.0, 0.8333, 0.122], ["N", 1.0, 0.3333, 0.122], ["Ga", 0.1667, 0.6667, 0.1629], ["Ga", 0.3333, 1.0, 0.1629], ["Ga", 0.1667, 0.1667, 0.1629], ["Ga", 0.3333, 0.5, 0.1629], ["Ga", 0.5, 0.8333, 0.1629], ["Ga", 0.5, 0.3333, 0.1629], ["Ga", 0.6667, 0.6667, 0.1629], ["Ga", 0.8333, 1.0, 0.1629], ["Ga", 0.6667, 0.1667, 0.1629], ["Ga", 0.8333, 0.5, 0.1629], ["Ga", 0.0, 0.8333, 0.1629], ["Ga", 1.0, 0.3333, 0.1629], ["N", 0.0, 0.5, 0.1763], ["N", 0.1667, 0.8333, 0.1763], ["N", 0.0, 0.0, 0.1763], ["N", 0.1667, 0.3333, 0.1763], ["N", 0.3333, 0.6667, 0.1763], ["N", 0.3333, 0.1667, 0.1763], ["N", 0.5, 0.5, 0.1763], ["N", 0.6667, 0.8333, 0.1763], ["N", 0.5, 0.0, 0.1763], ["N", 0.6667, 0.3333, 0.1763], ["N", 0.8333, 0.6667, 0.1763], ["N", 0.8333, 0.1667, 0.1763], ["Ga", 0.0, 0.5, 0.2172], ["Ga", 0.1667, 0.8333, 0.2172], ["Ga", 0.0, 0.0, 0.2172], ["Ga", 0.1667, 0.3333, 0.2172], ["Ga", 0.3333, 0.6667, 0.2172], ["Ga", 0.3333, 0.1667, 0.2172], ["Ga", 0.5, 0.5, 0.2172], ["Ga", 0.6667, 0.8333, 0.2172], ["Ga", 0.5, 0.0, 0.2172], ["Ga", 0.6667, 0.3333, 0.2172], ["Ga", 0.8333, 0.6667, 0.2172], ["Ga", 0.8333, 0.1667, 0.2172], ["N", 0.1667, 0.6667, 0.2306], ["N", 0.3333, 1.0, 0.2306], ["N", 0.1667, 0.1667, 0.2306], ["N", 0.3333, 0.5, 0.2306], ["N", 0.5, 0.8333, 0.2306], ["N", 0.5, 0.3333, 0.2306], ["N", 0.6667, 0.6667, 0.2306], ["N", 0.8333, 1.0, 0.2306], ["N", 0.6667, 0.1667, 0.2306], ["N", 0.8333, 0.5, 0.2306], ["N", 0.0, 0.8333, 0.2306], ["N", 1.0, 0.3333, 0.2306], ["H", 0.3333, 1.0, 0.2519], ["H", 0.1667, 0.1667, 0.2519], ["H", 0.3333, 0.5, 0.2519], ["H", 0.5, 0.8333, 0.2519], ["H", 0.6667, 0.6667, 0.2519], ["H", 0.6667, 0.1667, 0.2519], ["H", 0.8333, 0.5, 0.2519], ["H", 0.0, 0.8333, 0.2519], ["H", 1.0, 0.3333, 0.2519], ["Ge", 0.7847, 0.4325, 0.8744], ["Pr", 0.7282, 0.874, 0.8144], ["O", 0.0041, 0.0044, 0.961], ["Pr", 0.841, 0.8466, 0.6593], ["O", 0.0804, 0.9076, 0.6691], ["O", 0.4091, 0.7508, 0.8817], ["O", 0.5553, 0.0209, 0.7644], ["O", 0.3775, 0.0649, 0.8199], ["Pr", 0.8701, 0.1863, 0.7054], ["Pr", 0.5945, 0.6268, 0.8745], ["O", 0.1236, 0.3591, 0.6968], ["O", 0.3248, 0.9014, 0.7321], ["O", 0.9646, 0.2592, 0.7498], ["O", 0.6692, 0.3422, 0.6249], ["O", 0.101, 0.7446, 0.8938], ["O", 0.5791, 0.7062, 0.6724], ["Ge", 0.5417, 0.8972, 0.8646], ["O", 0.0174, 0.0211, 0.6241], ["O", 0.7049, 0.0121, 0.6696], ["O", 0.2137, 0.1281, 0.8666], ["Ge", 0.9742, 0.7746, 0.8786], ["O", 0.8894, 0.3961, 0.9005], ["O", 0.4129, 0.1237, 0.9149], ["Pr", 0.4013, 0.7073, 0.9342], ["Pr", 0.9479, 0.6058, 0.9355], ["O", 0.3445, 0.311, 0.7987], ["O", 0.1017, 0.3292, 0.8005], ["O", 0.5994, 0.7255, 0.9188], ["O", 0.8571, 0.1185, 0.9057], ["O", 0.9611, 0.8824, 0.9037], ["Pr", 0.5359, 0.5414, 0.7838], ["O", 0.8005, 0.6441, 0.6275], ["Pr", 0.9355, 0.8721, 0.7531], ["O", 0.8497, 0.1778, 0.6218], ["Pr", 0.6497, 0.4087, 0.7225], ["Ge", 0.6582, 0.479, 0.6396], ["O", 0.8112, 0.6118, 0.8843], ["O", 0.9289, 0.5012, 0.8501], ["O", 0.1065, 0.1032, 0.7708], ["O", 0.8004, 0.8114, 0.7084], ["O", 0.3242, 0.646, 0.6255], ["Ge", 0.7057, 0.0288, 0.6335], ["O", 0.4066, 0.3977, 0.8832], ["O", 0.8026, 0.2097, 0.806], ["O", 0.1474, 0.8043, 0.9597], ["O", 0.1913, 0.8158, 0.6249], ["Pr", 0.9336, 0.6357, 0.8088], ["O", 0.6615, 0.3427, 0.8447], ["Ge", 0.2261, 0.2747, 0.8834], ["O", 0.7811, 0.9644, 0.7625], ["Pr", 0.3227, 0.8417, 0.7971], ["O", 0.6502, 0.3274, 0.9597], ["O", 0.9577, 0.4654, 0.7779], ["O", 0.5223, 0.9086, 0.8286], ["O", 0.5941, 0.6371, 0.8284], ["Pr", 0.1577, 0.5827, 0.8684], ["O", 0.5093, 0.4839, 0.625], ["O", 0.1984, 0.2387, 0.9195], ["Pr", 0.4541, 0.1749, 0.8678], ["Pr", 0.6499, 0.1597, 0.9282], ["Pr", 0.1419, 0.0365, 0.8191], ["O", 0.8296, 0.1523, 0.9599], ["O", 0.6305, 0.4684, 0.6755], ["Pr", 0.5935, 0.2322, 0.7978], ["O", 0.9574, 0.6592, 0.7375], ["O", 0.1031, 0.8463, 0.7888], ["O", 0.3236, 0.1007, 0.623], ["O", 0.8571, 0.3943, 0.7184], ["O", 0.6955, 0.8838, 0.8656], ["O", 0.5353, 0.9948, 0.626], ["O", 0.9627, 0.1028, 0.6718], ["O", 0.5914, 0.0606, 0.8796], ["O", 0.4446, 0.527, 0.9633], ["Ge", 0.2471, 0.0413, 0.6552], ["O", 0.0063, 0.4733, 0.9628], ["Ge", 0.2267, 0.4715, 0.7228], ["O", 0.6028, 0.1108, 0.7085], ["O", 0.5994, 0.5852, 0.7338], ["Ge", 0.9778, 0.5124, 0.7421], ["Ge", 0.6086, 0.7051, 0.7087], ["O", 0.2826, 0.4122, 0.752], ["Pr", 0.3563, 0.485, 0.66], ["O", 0.2023, 0.5467, 0.9169], ["Ge", 0.9452, 0.2954, 0.7841], ["Pr", 0.4722, 0.888, 0.6774], ["Pr", 0.1392, 0.7896, 0.7019], ["Ge", 0.2014, 0.2812, 0.7781], ["O", 0.3843, 0.5804, 0.7058], ["O", 0.1112, 0.3314, 0.8724], ["O", 0.8055, 0.7447, 0.7878], ["Pr", 0.8728, 0.168, 0.8585], ["O", 0.2414, 0.2, 0.6639], ["O", 0.1767, 0.6804, 0.8246], ["O", 0.212, 0.6766, 0.6725], ["O", 0.9389, 0.0519, 0.831], ["O", 0.1567, 0.5797, 0.734], ["Pr", 0.8125, 0.9223, 0.9311], ["Ge", 0.1743, 0.6581, 0.6365], ["Pr", 0.0318, 0.3187, 0.9297], ["O", 0.703, 0.873, 0.6224], ["O", 0.0203, 0.5158, 0.6253], ["Pr", 0.1877, 0.0037, 0.9316], ["O", 0.9815, 0.814, 0.8437], ["O", 0.4799, 0.209, 0.7478], ["Pr", 0.4762, 0.3626, 0.935], ["O", 0.5714, 0.8412, 0.7207], ["O", 0.6755, 0.4404, 0.7763], ["O", 0.8142, 0.6699, 0.9605], ["O", 0.6374, 0.3538, 0.8986], ["O", 0.5058, 0.7552, 0.7786], ["Ge", 0.4772, 0.0627, 0.7343], ["O", 0.5096, 0.9519, 0.9589], ["Ge", 0.0859, 0.1713, 0.6458], ["O", 0.3249, 0.1828, 0.9637], ["O", 0.1621, 0.3278, 0.6264], ["O", 0.3437, 0.0002, 0.6782], ["Ge", 0.6051, 0.8926, 0.756]]}, "structure_after_r2scan": {"lattice_angstrom": [[9.567, 5.524, 0.0], [-9.567, 5.524, 0.0], [0.0, 0.0, 47.829]], "sites_fractional": [["Ga", 0.0034, 0.5033, 0.5877], ["Ga", 0.1721, 0.8353, 0.5862], ["Ga", 0.0056, 0.0077, 0.5856], ["Ga", 0.1693, 0.3358, 0.5871], ["Ga", 0.3382, 0.6677, 0.5874], ["Ga", 0.3352, 0.1634, 0.5867], ["Ga", 0.5026, 0.5, 0.585], ["Ga", 0.6732, 0.8392, 0.5858], ["Ga", 0.4999, 1.0, 0.5874], ["Ga", 0.6688, 0.3342, 0.5875], ["Ga", 0.8339, 0.6665, 0.5888], ["Ga", 0.8388, 0.1736, 0.5843], ["N", 0.1714, 0.6672, 0.573], ["N", 0.3367, 0.9993, 0.5723], ["N", 0.1731, 0.172, 0.573], ["N", 0.3358, 0.5012, 0.5737], ["N", 0.5027, 0.8334, 0.5736], ["N", 0.5012, 0.332, 0.5732], ["N", 0.6708, 0.6702, 0.5735], ["N", 0.8391, 0.0053, 0.5719], ["N", 0.6667, 0.1684, 0.5731], ["N", 0.8366, 0.5031, 0.574], ["N", 0.0009, 0.8345, 0.575], ["N", 0.0061, 0.3395, 0.5731], ["Ga", 0.1674, 0.6665, 0.5326], ["Ga", 0.3342, 0.9999, 0.5322], ["Ga", 0.1681, 0.1679, 0.5324], ["Ga", 0.3333, 0.5004, 0.5326], ["Ga", 0.4998, 0.8333, 0.5327], ["Ga", 0.5001, 0.3324, 0.5326], ["Ga", 0.6679, 0.6676, 0.5326], ["Ga", 0.8341, 0.0006, 0.5318], ["Ga", 0.6658, 0.1669, 0.5325], ["Ga", 0.8339, 0.5006, 0.5331], ["Ga", 0.9996, 0.8328, 0.5331], ["Ga", 0.0014, 0.3349, 0.5324], ["N", 0.0, 0.5, 0.5189], ["N", 0.1667, 0.8333, 0.5189], ["N", 0.0, 0.0, 0.5189], ["N", 0.1667, 0.3333, 0.5189], ["N", 0.3333, 0.6667, 0.5189], ["N", 0.3333, 0.1667, 0.5189], ["N", 0.5, 0.5, 0.5189], ["N", 0.6667, 0.8333, 0.5189], ["N", 0.5, 0.0, 0.5189], ["N", 0.6667, 0.3333, 0.5189], ["N", 0.8333, 0.6667, 0.5189], ["N", 0.8333, 0.1667, 0.5189], ["Ga", 0.0, 0.5, 0.478], ["Ga", 0.1667, 0.8333, 0.478], ["Ga", 0.0, 0.0, 0.478], ["Ga", 0.1667, 0.3333, 0.478], ["Ga", 0.3333, 0.6667, 0.478], ["Ga", 0.3333, 0.1667, 0.478], ["Ga", 0.5, 0.5, 0.478], ["Ga", 0.6667, 0.8333, 0.478], ["Ga", 0.5, 0.0, 0.478], ["Ga", 0.6667, 0.3333, 0.478], ["Ga", 0.8333, 0.6667, 0.478], ["Ga", 0.8333, 0.1667, 0.478], ["N", 0.1667, 0.6667, 0.4646], ["N", 0.3333, 1.0, 0.4646], ["N", 0.1667, 0.1667, 0.4646], ["N", 0.3333, 0.5, 0.4646], ["N", 0.5, 0.8333, 0.4646], ["N", 0.5, 0.3333, 0.4646], ["N", 0.6667, 0.6667, 0.4646], ["N", 0.8333, 1.0, 0.4646], ["N", 0.6667, 0.1667, 0.4646], ["N", 0.8333, 0.5, 0.4646], ["N", 0.0, 0.8333, 0.4646], ["N", 1.0, 0.3333, 0.4646], ["Ga", 0.1667, 0.6667, 0.4237], ["Ga", 0.3333, 1.0, 0.4237], ["Ga", 0.1667, 0.1667, 0.4237], ["Ga", 0.3333, 0.5, 0.4237], ["Ga", 0.5, 0.8333, 0.4237], ["Ga", 0.5, 0.3333, 0.4237], ["Ga", 0.6667, 0.6667, 0.4237], ["Ga", 0.8333, 1.0, 0.4237], ["Ga", 0.6667, 0.1667, 0.4237], ["Ga", 0.8333, 0.5, 0.4237], ["Ga", 0.0, 0.8333, 0.4237], ["Ga", 1.0, 0.3333, 0.4237], ["N", 0.0, 0.5, 0.4103], ["N", 0.1667, 0.8333, 0.4103], ["N", 0.0, 0.0, 0.4103], ["N", 0.1667, 0.3333, 0.4103], ["N", 0.3333, 0.6667, 0.4103], ["N", 0.3333, 0.1667, 0.4103], ["N", 0.5, 0.5, 0.4103], ["N", 0.6667, 0.8333, 0.4103], ["N", 0.5, 0.0, 0.4103], ["N", 0.6667, 0.3333, 0.4103], ["N", 0.8333, 0.6667, 0.4103], ["N", 0.8333, 0.1667, 0.4103], ["Ga", 0.0, 0.5, 0.3694], ["Ga", 0.1667, 0.8333, 0.3694], ["Ga", 0.0, 0.0, 0.3694], ["Ga", 0.1667, 0.3333, 0.3694], ["Ga", 0.3333, 0.6667, 0.3694], ["Ga", 0.3333, 0.1667, 0.3694], ["Ga", 0.5, 0.5, 0.3694], ["Ga", 0.6667, 0.8333, 0.3694], ["Ga", 0.5, 0.0, 0.3694], ["Ga", 0.6667, 0.3333, 0.3694], ["Ga", 0.8333, 0.6667, 0.3694], ["Ga", 0.8333, 0.1667, 0.3694], ["N", 0.1667, 0.6667, 0.356], ["N", 0.3333, 1.0, 0.356], ["N", 0.1667, 0.1667, 0.356], ["N", 0.3333, 0.5, 0.356], ["N", 0.5, 0.8333, 0.356], ["N", 0.5, 0.3333, 0.356], ["N", 0.6667, 0.6667, 0.356], ["N", 0.8333, 1.0, 0.356], ["N", 0.6667, 0.1667, 0.356], ["N", 0.8333, 0.5, 0.356], ["N", 0.0, 0.8333, 0.356], ["N", 1.0, 0.3333, 0.356], ["H", 0.3333, 1.0, 0.3347], ["H", 0.1667, 0.1667, 0.3347], ["H", 0.3333, 0.5, 0.3347], ["H", 0.5, 0.8333, 0.3347], ["H", 0.6667, 0.6667, 0.3347], ["H", 0.6667, 0.1667, 0.3347], ["H", 0.8333, 0.5, 0.3347], ["H", 0.0, 0.8333, 0.3347], ["H", 1.0, 0.3333, 0.3347], ["Ga", 0.9946, 0.495, 0.9998], ["Ga", 0.1647, 0.8357, 0.9975], ["Ga", 0.9969, 0.9953, 0.9974], ["Ga", 0.1611, 0.325, 0.0073], ["Ga", 0.327, 0.6606, 0.0073], ["Ga", 0.3353, 0.1734, 0.9998], ["Ga", 0.4921, 0.5068, 0.9989], ["Ga", 0.666, 0.8313, 0.006], ["Ga", 0.4993, 0.9974, 0.9954], ["Ga", 0.6646, 0.3339, 0.9986], ["Ga", 0.8305, 0.6623, 0.9972], ["Ga", 0.8289, 0.1642, 0.996], ["N", 0.1633, 0.667, 0.0132], ["N", 0.3358, 0.0019, 0.0115], ["N", 0.1612, 0.1595, 0.0145], ["N", 0.3248, 0.4944, 0.016], ["N", 0.4963, 0.8297, 0.0133], ["N", 0.5008, 0.3427, 0.0131], ["N", 0.6643, 0.6647, 0.0135], ["N", 0.8315, 0.0002, 0.0125], ["N", 0.6634, 0.1627, 0.0118], ["N", 0.8311, 0.4974, 0.0135], ["N", 0.9966, 0.8304, 0.0126], ["N", 0.9947, 0.3272, 0.0134], ["Ga", 0.1635, 0.6673, 0.0545], ["Ga", 0.3341, 0.0001, 0.0527], ["Ga", 0.1661, 0.1633, 0.055], ["Ga", 0.3339, 0.4988, 0.0564], ["Ga", 0.5004, 0.8356, 0.0552], ["Ga", 0.5009, 0.3346, 0.0535], ["Ga", 0.6675, 0.6648, 0.0544], ["Ga", 0.8358, 0.0027, 0.0539], ["Ga", 0.6661, 0.1664, 0.0526], ["Ga", 0.8319, 0.4996, 0.0536], ["Ga", 0.9992, 0.8326, 0.053], ["Ga", 0.997, 0.3323, 0.0545], ["N", 0.0, 0.5, 0.0677], ["N", 0.1667, 0.8333, 0.0677], ["N", 0.0, 0.0, 0.0677], ["N", 0.1667, 0.3333, 0.0677], ["N", 0.3333, 0.6667, 0.0677], ["N", 0.3333, 0.1667, 0.0677], ["N", 0.5, 0.5, 0.0677], ["N", 0.6667, 0.8333, 0.0677], ["N", 0.5, 0.0, 0.0677], ["N", 0.6667, 0.3333, 0.0677], ["N", 0.8333, 0.6667, 0.0677], ["N", 0.8333, 0.1667, 0.0677], ["Ga", 0.0, 0.5, 0.1086], ["Ga", 0.1667, 0.8333, 0.1086], ["Ga", 0.0, 0.0, 0.1086], ["Ga", 0.1667, 0.3333, 0.1086], ["Ga", 0.3333, 0.6667, 0.1086], ["Ga", 0.3333, 0.1667, 0.1086], ["Ga", 0.5, 0.5, 0.1086], ["Ga", 0.6667, 0.8333, 0.1086], ["Ga", 0.5, 0.0, 0.1086], ["Ga", 0.6667, 0.3333, 0.1086], ["Ga", 0.8333, 0.6667, 0.1086], ["Ga", 0.8333, 0.1667, 0.1086], ["N", 0.1667, 0.6667, 0.122], ["N", 0.3333, 1.0, 0.122], ["N", 0.1667, 0.1667, 0.122], ["N", 0.3333, 0.5, 0.122], ["N", 0.5, 0.8333, 0.122], ["N", 0.5, 0.3333, 0.122], ["N", 0.6667, 0.6667, 0.122], ["N", 0.8333, 1.0, 0.122], ["N", 0.6667, 0.1667, 0.122], ["N", 0.8333, 0.5, 0.122], ["N", 0.0, 0.8333, 0.122], ["N", 1.0, 0.3333, 0.122], ["Ga", 0.1667, 0.6667, 0.1629], ["Ga", 0.3333, 1.0, 0.1629], ["Ga", 0.1667, 0.1667, 0.1629], ["Ga", 0.3333, 0.5, 0.1629], ["Ga", 0.5, 0.8333, 0.1629], ["Ga", 0.5, 0.3333, 0.1629], ["Ga", 0.6667, 0.6667, 0.1629], ["Ga", 0.8333, 1.0, 0.1629], ["Ga", 0.6667, 0.1667, 0.1629], ["Ga", 0.8333, 0.5, 0.1629], ["Ga", 0.0, 0.8333, 0.1629], ["Ga", 1.0, 0.3333, 0.1629], ["N", 0.0, 0.5, 0.1763], ["N", 0.1667, 0.8333, 0.1763], ["N", 0.0, 0.0, 0.1763], ["N", 0.1667, 0.3333, 0.1763], ["N", 0.3333, 0.6667, 0.1763], ["N", 0.3333, 0.1667, 0.1763], ["N", 0.5, 0.5, 0.1763], ["N", 0.6667, 0.8333, 0.1763], ["N", 0.5, 0.0, 0.1763], ["N", 0.6667, 0.3333, 0.1763], ["N", 0.8333, 0.6667, 0.1763], ["N", 0.8333, 0.1667, 0.1763], ["Ga", 0.0, 0.5, 0.2172], ["Ga", 0.1667, 0.8333, 0.2172], ["Ga", 0.0, 0.0, 0.2172], ["Ga", 0.1667, 0.3333, 0.2172], ["Ga", 0.3333, 0.6667, 0.2172], ["Ga", 0.3333, 0.1667, 0.2172], ["Ga", 0.5, 0.5, 0.2172], ["Ga", 0.6667, 0.8333, 0.2172], ["Ga", 0.5, 0.0, 0.2172], ["Ga", 0.6667, 0.3333, 0.2172], ["Ga", 0.8333, 0.6667, 0.2172], ["Ga", 0.8333, 0.1667, 0.2172], ["N", 0.1667, 0.6667, 0.2306], ["N", 0.3333, 1.0, 0.2306], ["N", 0.1667, 0.1667, 0.2306], ["N", 0.3333, 0.5, 0.2306], ["N", 0.5, 0.8333, 0.2306], ["N", 0.5, 0.3333, 0.2306], ["N", 0.6667, 0.6667, 0.2306], ["N", 0.8333, 1.0, 0.2306], ["N", 0.6667, 0.1667, 0.2306], ["N", 0.8333, 0.5, 0.2306], ["N", 0.0, 0.8333, 0.2306], ["N", 1.0, 0.3333, 0.2306], ["H", 0.3333, 1.0, 0.2519], ["H", 0.1667, 0.1667, 0.2519], ["H", 0.3333, 0.5, 0.2519], ["H", 0.5, 0.8333, 0.2519], ["H", 0.6667, 0.6667, 0.2519], ["H", 0.6667, 0.1667, 0.2519], ["H", 0.8333, 0.5, 0.2519], ["H", 0.0, 0.8333, 0.2519], ["H", 1.0, 0.3333, 0.2519], ["Ge", 0.8062, 0.4627, 0.8734], ["Pr", 0.7611, 0.8902, 0.8188], ["O", 0.9983, 0.0032, 0.96], ["Pr", 0.8574, 0.8672, 0.6589], ["O", 0.0962, 0.9293, 0.6682], ["O", 0.4336, 0.7464, 0.8805], ["O", 0.5737, 0.0403, 0.7651], ["O", 0.4061, 0.0976, 0.8209], ["Pr", 0.8714, 0.2375, 0.6976], ["Pr", 0.6093, 0.6443, 0.8776], ["O", 0.1301, 0.3885, 0.6912], ["O", 0.3712, 0.9036, 0.7263], ["O", 0.9335, 0.2617, 0.7437], ["O", 0.6727, 0.3558, 0.6256], ["O", 0.1258, 0.7814, 0.8921], ["O", 0.6097, 0.7321, 0.6753], ["Ge", 0.5624, 0.909, 0.8664], ["O", 0.0233, 0.0349, 0.6239], ["O", 0.6952, 0.0296, 0.6712], ["O", 0.2602, 0.1918, 0.8626], ["Ge", 0.9977, 0.8086, 0.8763], ["O", 0.9161, 0.4471, 0.9004], ["O", 0.4249, 0.1614, 0.9162], ["Pr", 0.4258, 0.7255, 0.9346], ["Pr", 0.9844, 0.6395, 0.934], ["O", 0.3529, 0.3488, 0.7956], ["O", 0.1064, 0.3612, 0.7928], ["O", 0.6371, 0.7653, 0.9215], ["O", 0.8474, 0.1669, 0.9007], ["O", 0.991, 0.9202, 0.9011], ["Pr", 0.5587, 0.5705, 0.7852], ["O", 0.8014, 0.6549, 0.6288], ["Pr", 0.9563, 0.9011, 0.7561], ["O", 0.8378, 0.1832, 0.6225], ["Pr", 0.6249, 0.3998, 0.7229], ["Ge", 0.6542, 0.4892, 0.64], ["O", 0.8342, 0.6451, 0.8811], ["O", 0.95, 0.5224, 0.8486], ["O", 0.1227, 0.1332, 0.7693], ["O", 0.8427, 0.8358, 0.7093], ["O", 0.3244, 0.6517, 0.6274], ["Ge", 0.6948, 0.0329, 0.6351], ["O", 0.4101, 0.4423, 0.8929], ["O", 0.8165, 0.2323, 0.8037], ["O", 0.1634, 0.8335, 0.9596], ["O", 0.1949, 0.8255, 0.6238], ["Pr", 0.9822, 0.6751, 0.8085], ["O", 0.687, 0.3447, 0.8452], ["Ge", 0.2396, 0.307, 0.8842], ["O", 0.7978, 0.9772, 0.77], ["Pr", 0.3594, 0.8796, 0.8], ["O", 0.6422, 0.3173, 0.9611], ["O", 0.9471, 0.48, 0.7748], ["O", 0.5613, 0.9392, 0.8305], ["O", 0.6114, 0.6522, 0.8311], ["Pr", 0.1785, 0.6154, 0.8702], ["O", 0.5117, 0.4986, 0.6236], ["O", 0.1634, 0.2312, 0.9166], ["Pr", 0.4756, 0.1932, 0.8684], ["Pr", 0.6499, 0.1661, 0.9284], ["Pr", 0.1769, 0.0838, 0.817], ["O", 0.8359, 0.1625, 0.958], ["O", 0.5964, 0.4654, 0.6745], ["Pr", 0.6144, 0.2536, 0.7971], ["O", 0.9903, 0.7114, 0.7411], ["O", 0.1453, 0.8901, 0.7888], ["O", 0.3384, 0.1247, 0.6234], ["O", 0.8574, 0.4486, 0.7143], ["O", 0.7208, 0.9046, 0.8696], ["O", 0.5257, 0.9923, 0.6256], ["O", 0.9611, 0.1171, 0.6706], ["O", 0.5558, 0.0417, 0.8848], ["O", 0.4512, 0.5514, 0.9643], ["Ge", 0.2667, 0.0601, 0.6557], ["O", 0.0044, 0.4833, 0.9628], ["Ge", 0.2255, 0.5024, 0.7179], ["O", 0.633, 0.172, 0.7113], ["O", 0.6071, 0.6048, 0.7337], ["Ge", 0.9744, 0.5468, 0.7404], ["Ge", 0.6564, 0.7414, 0.7106], ["O", 0.283, 0.4286, 0.7445], ["Pr", 0.3691, 0.4862, 0.6614], ["O", 0.2042, 0.5844, 0.9197], ["Ge", 0.943, 0.3118, 0.778], ["Pr", 0.4666, 0.8633, 0.6823], ["Pr", 0.1562, 0.8259, 0.7035], ["Ge", 0.2142, 0.3138, 0.7733], ["O", 0.3794, 0.6223, 0.7012], ["O", 0.1324, 0.3723, 0.8714], ["O", 0.8267, 0.7552, 0.7904], ["Pr", 0.9061, 0.2289, 0.8521], ["O", 0.2502, 0.2148, 0.665], ["O", 0.2043, 0.7112, 0.8257], ["O", 0.2039, 0.7001, 0.6732], ["O", 0.9692, 0.0918, 0.8311], ["O", 0.1497, 0.5979, 0.7319], ["Pr", 0.8391, 0.9733, 0.9229], ["Ge", 0.1757, 0.6701, 0.6374], ["Pr", 0.0319, 0.3483, 0.9269], ["O", 0.705, 0.8825, 0.6237], ["O", 0.0229, 0.5252, 0.626], ["Pr", 0.1964, 0.0312, 0.9321], ["O", 0.0118, 0.8547, 0.8418], ["O", 0.4572, 0.195, 0.7488], ["Pr", 0.503, 0.3873, 0.9364], ["O", 0.6149, 0.8728, 0.7233], ["O", 0.666, 0.4446, 0.7718], ["O", 0.8112, 0.64, 0.9602], ["O", 0.6527, 0.3883, 0.8967], ["O", 0.5182, 0.7735, 0.7807], ["Ge", 0.4968, 0.0765, 0.7341], ["O", 0.5137, 0.9572, 0.9585], ["Ge", 0.094, 0.1832, 0.6465], ["O", 0.3231, 0.2145, 0.9642], ["O", 0.1722, 0.3381, 0.6266], ["O", 0.3607, 0.0182, 0.679], ["Ge", 0.6277, 0.913, 0.7595]]}, "definitions": "The barrier for holes is the channel's valence edge less the insulator's, and that for electrons is the insulator's conduction edge less the channel's. By our own rule, the glass's valence edge passes over one filled level for every 20 anions, which in oxides usually puts it 0.2 to 0.7 eV under the highest, and with nitrogen can put it further. Its conduction edge passes over up to as many empty levels that are spread over fewer than ten atoms.", "run_times": ["r²SCAN and HSE06 on the channel's crystal in our DFT code (4 atoms): 11 s on 16 vCPUs (Intel Xeon).", "melt, quench and vibrations of the glass with PET-MAD, 6 runs (100 atoms): 1,585 to 2,849 s each on 4 vCPUs (AMD EPYC).", "r²SCAN relaxation of the glass in our DFT code, 6 runs (100 atoms): 306 to 564 s each on 16 vCPUs (Intel Xeon).", "levels of the glass in our DFT code, once with HSE06 and twice with dielectric-dependent PBE0, 6 runs (100 atoms): 336 to 656 s each on 16 vCPUs (Intel Xeon).", "melt and quench of the insulator on the channel with PET-MAD, 10 runs (285 atoms): 837 to 1,664 s each on 16 vCPUs (AMD EPYC, Intel Xeon).", "r²SCAN relaxation of the stack in our DFT code, 10 runs (375 atoms): 678 to 1,646 s each on 16 vCPUs (Intel Xeon)."]}